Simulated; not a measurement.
{"subject": "2H-WSe₂ with N on 2.08% of the Se sites (6.7×10²⁰ cm⁻³)", "series": ["Dopants on 2.08% of the Se sites of 2H-WSe₂ (6.7×10²⁰ cm⁻³)", "N on Se in 2H-WSe₂"], "host": {"name": "2H-WSe₂", "space_group": "P6_3/mmc", "conventional_vectors_ang": {"a": [3.3, 0.0, 0.0], "b": [-1.65, 2.858, 0.0], "c": [0.0, 0.0, 13.151]}, "about": "Its lattice was relaxed beforehand in our DFT code, with r²SCAN+rVV10. It's the bulk layered crystal, and not a monolayer. Where the cell has several layers, only one holds a dopant.", "conduction_edge_at": "0.54 of the way from Γ to K", "valence_edge_at": "Γ"}, "cell": {"about": "One neutral dopant in a periodic cell with the undoped lattice, so the dopants form an ordered array, all of them substitutional, with no pairs, clusters or compensating defects. It doesn't show whether so much can be dissolved, or how much of it would be active in a real sample. In particular, one neutral dopant can't form a negative DX centre by taking another's electron.", "formula": "W24Se47N", "nearest_dopants_apart_ang": 11.4, "vectors_ang": [[-9.9, -5.716, 0.0], [-9.9, 5.716, 0.0], [0.0, 0.0, -13.151]]}, "structure": {"method": "r²SCAN+rVV10 in VASP 6.6.1 (our patched build), on a k-mesh of 3×3×3, through Γ, with our own optimiser. PBEsol first relaxed 6 starts with no symmetry in a cell of 72 atoms: the dopant on its site, with its neighbours moved out or in, with a bond broken in either of two ways, and shaken. r²SCAN+rVV10 then relaxed the lowest few there, each with the symmetry that it nearly had, and the best once more with no symmetry and a bond stretched. A form with less symmetry is taken only if it's lower by about 0.03 eV. In r²SCAN+rVV10, a dopant whose valence differs from the replaced atom's began with a moment, and unless one is given lost it, or was lower without it. A hybrid's own relaxation, which wasn't run, might trap a carrier that this leaves free.", "site": "Se site, beside 3 W", "point_group": "3m", "keeps_the_site's_symmetry": true, "dopant's_move_ang": 0.74, "bonds_ang": ["W 2.011", "W 2.011", "W 2.011"], "the_replaced_atom's_bonds_ang": ["W 2.533", "W 2.533", "W 2.533"], "atoms_near_the_dopant_ang": ["N 0.000 0.000 0.000", "W -1.528 -0.883 0.964", "W 0.000 1.765 0.964", "W 1.528 -0.882 0.964", "Se 0.000 0.000 2.818", "Se -3.230 -0.007 -0.731", "Se 1.621 -2.794 -0.731", "Se -1.621 -2.794 -0.731", "Se 1.609 2.801 -0.731", "Se -1.609 2.801 -0.731", "Se 3.230 -0.007 -0.731", "W 0.000 -3.810 0.919", "W 3.299 1.905 0.919", "W -3.299 1.905 0.919", "Se -3.294 -0.007 2.581", "Se 1.653 -2.849 2.581", "Se -1.653 -2.849 2.581", "Se 1.641 2.856 2.581", "Se -1.641 2.856 2.581", "Se 3.294 -0.007 2.581"]}, "lattice_strain": {"method": "r²SCAN+rVV10 in VASP 6.6.1 (our patched build): the doped cell's stress, less the undoped cell's and corrected for the plane waves' cutoff and the forces left on its atoms, over the host's stiffness. This is the strain that would free the cell, to first order, averaged over the dopant's orientations. It includes the free carriers' own effect. The bands below are at the undoped lattice, and the gap's further change is the undoped host's under this strain, in r²SCAN+rVV10.", "known_error": "Against measured lattices, for 17 dopants in Si, Ge, diamond, GaAs, GaSb and two oxides, the median error in the strain over the dopants' density was 0.25 Å³, or 9%, with every sign right, which passed our check. In those oxides, Nb's in SrTiO₃ was 1% too large, and Sn's in In₂O₃ 37% too small. It has no layered host.", "mean_linear_strain_percent": -0.192, "by_axis_percent": {"across c": -0.191, "along c": -0.194}, "linear_strain_over_the_dopants'_density_ang3": -2.86, "gap's_further_change_eV": -0.007}, "bands": {"method": "Each method is a self-consistent run in VASP 6.6.1 (our patched build) on the structure above, with a Gaussian smearing of 0.08 eV and no spin–orbit coupling. Our own script unfolds its orbitals by projecting them on the host's Bloch states. A doped cell's band edge is where most of the weight of the host's edge state has gone, so the dopant's own states may lie in the gap beyond it. Where the dopant splits degenerate states, an edge or valley is the mean of those that fold onto one k-point of the cell. Changes are from the same cell with no dopant, and an edge's own shift is against the mean potential at the cores of the host's atoms beyond the dopant's neighbours. A share on an atom is that of the weight within all the atoms' spheres. Carriers count as free where over half of their orbital (or 35%, if that gives a whole number of them) lies on the host's few states nearest the edge, or nearly all on its nearest dozen, and the edge itself holds some. Two filled orbitals that share one such state evenly count as one. The plane waves reach 430 eV, with the PAW files N_GW, Se_GW and W_sv. Levels are from the doped cell's valence edge, and their ranges are over the k-points that were run. The dopant's own are the states with over a quarter of their weight on it, within the energies that were looked at. For these levels, an edge that isn't well defined is taken as the undoped cell's, aligned by the potential at the cores, or, in a cell with no free carriers or partly filled band, as its lowest empty level, if that is higher.", "known_error": "Which of a dopant's carriers are bound, and its own levels, weren't checked against measurements, and one dopant in a cell can't be a mixture of charge states. Mo on 6.25% of In₂O₃'s In sites has no free electrons here in HSE06, though measured Mo-doped films have 2 to 5×10²⁰ cm⁻³. In our tests on F in ZnO and Al in Si, a cutoff of 620 eV with finer grids moved the meta-GGAs' change of gap, Fermi level and mass by at most 1%. For Al in 54 atoms of Si, a finer k-mesh moved HSE06's by 3%, 1% and under 1%. The array's shape matters. For 147 dopants in two shapes of cell, scaled to one concentration, r²SCAN's change of gap differed by a median of 0.012 eV (28% of it), and for one in ten by over 0.04 eV, or more than its own size.", "r²SCAN, a meta-GGA": {"k_mesh": "3×3×3, through Γ", "spin": "It was started with a moment, and the array's moments are all parallel. An edge's level is the two spins' mean.", "outcome": "The dopant mixes so strongly with the host's valence band that its holes are neither clearly free nor clearly bound, so they are given no number, Fermi level or mass.", "undoped_gap_eV": 1.136, "conduction_edge": {"shift_eV": 0.071, "weight_kept_percent": 93, "on_the_dopant_percent": 0.2, "split_in_the_minority_spin_between": [{"shift_eV": 0.025, "weight_percent": 60}, {"shift_eV": 0.11, "weight_percent": 21}, {"shift_eV": 0.271, "weight_percent": 12}], "minority_spin_over_majority_eV": 0.007}, "valence_edge": {"note": "It isn't well defined, since the dopant spreads its weight over levels that lie well apart.", "split_in_the_minority_spin_between": [{"shift_eV": -0.491, "weight_percent": 24}, {"shift_eV": 0.229, "weight_percent": 71}]}, "next_valleys": [{"band": "conduction", "at": "0.25 of the way from K to H", "from_the_edge_when_undoped_eV": 0.255, "change_eV": -0.11}, {"band": "valence", "at": "K", "from_the_edge_when_undoped_eV": 0.224, "change_eV": null}], "impurity_bands_in_the_gap": [{"spin": "minority", "mean_eV": 0.07, "range_eV": [-0.05, 0.23], "filled_percent": 31, "on_the_dopant_percent": 12, "on_its_neighbours_percent": 16, "can_hold_electrons": 1}], "energies_looked_at_eV": [-1.2, 2.3]}, "TASK, a meta-GGA made for band gaps": {"k_mesh": "3×3×3, through Γ", "spin": "It was started with a moment, and the array's moments are all parallel. An edge's level is the two spins' mean.", "outcome": "The dopant mixes so strongly with the host's valence band that its holes are neither clearly free nor clearly bound, so they are given no number, Fermi level or mass.", "undoped_gap_eV": 1.395, "conduction_edge": {"shift_eV": 0.068, "weight_kept_percent": 92, "on_the_dopant_percent": 0.3, "split_in_the_minority_spin_between": [{"shift_eV": 0.004, "weight_percent": 40}, {"shift_eV": 0.104, "weight_percent": 45}], "minority_spin_over_majority_eV": 0.011}, "valence_edge": {"note": "It isn't well defined, since the dopant spreads its weight over levels that lie well apart.", "split_in_the_minority_spin_between": [{"shift_eV": -0.482, "weight_percent": 26}, {"shift_eV": 0.268, "weight_percent": 70}]}, "next_valleys": [{"band": "conduction", "at": "0.25 of the way from K to H", "from_the_edge_when_undoped_eV": 0.097, "change_eV": -0.106}, {"band": "valence", "at": "K", "from_the_edge_when_undoped_eV": 0.222, "change_eV": null}], "impurity_bands_in_the_gap": [{"spin": "minority", "mean_eV": 0.09, "range_eV": [-0.03, 0.27], "filled_percent": 26, "on_the_dopant_percent": 12, "on_its_neighbours_percent": 16, "can_hold_electrons": 1}], "energies_looked_at_eV": [-1.0, 2.6]}, "LAK, a meta-GGA made for gaps and bonding": {"k_mesh": "3×3×3, through Γ", "spin": "It was started with a moment, and the array's moments are all parallel. An edge's level is the two spins' mean.", "outcome": "The dopant mixes so strongly with the host's valence band that its holes are neither clearly free nor clearly bound, so they are given no number, Fermi level or mass.", "moment_bohr_magnetons": {"cell": 0.73, "in_the_dopant's_sphere": 0.11, "in_its_neighbours'": 0.05}, "undoped_gap_eV": 1.201, "conduction_edge": {"shift_eV": 0.07, "weight_kept_percent": 93, "on_the_dopant_percent": 0.2, "split_in_the_minority_spin_between": [{"shift_eV": 0.033, "weight_percent": 62}, {"shift_eV": 0.117, "weight_percent": 20}, {"shift_eV": 0.274, "weight_percent": 11}], "minority_spin_over_majority_eV": 0.02}, "valence_edge": {"note": "It isn't well defined, since the dopant spreads its weight over levels that lie well apart.", "split_in_the_minority_spin_between": [{"shift_eV": -0.491, "weight_percent": 25}, {"shift_eV": 0.278, "weight_percent": 70}]}, "next_valleys": [{"band": "conduction", "at": "0.25 of the way from K to H", "from_the_edge_when_undoped_eV": 0.263, "change_eV": -0.107}, {"band": "valence", "at": "K", "from_the_edge_when_undoped_eV": 0.222, "change_eV": null}], "impurity_bands_in_the_gap": [{"spin": "minority", "mean_eV": 0.12, "range_eV": [0.0, 0.28], "filled_percent": 13, "on_the_dopant_percent": 12, "on_its_neighbours_percent": 16, "can_hold_electrons": 1}], "energies_looked_at_eV": [-1.0, 2.4]}, "no_result": {"HSE06": "It wasn't run in this cell."}}, "run_times": ["PBEsol relaxation of a doped cell in VASP, 6 runs (72 atoms): 367 to 1,323 s each on 16 vCPUs (AMD EPYC).", "r²SCAN+rVV10 relaxation of a doped cell in VASP, 2 runs (72 atoms): 1,702 to 3,886 s each on 32 vCPUs (AMD EPYC, Intel Xeon).", "r²SCAN bands of the doped cell in VASP (72 atoms): 1,795 s on 32 vCPUs (AMD EPYC).", "r²SCAN bands of the undoped cell in VASP (72 atoms): 1,026 s on 32 vCPUs (AMD EPYC).", "r²SCAN bands of the undoped cell with carriers in a uniform background in VASP (72 atoms): 826 s on 32 vCPUs (AMD EPYC).", "TASK bands of the doped cell in VASP (72 atoms): 1,691 s on 32 vCPUs (Intel Xeon).", "TASK bands of the undoped cell in VASP (72 atoms): 846 s on 32 vCPUs (AMD EPYC).", "TASK bands of the undoped cell with carriers in a uniform background in VASP (72 atoms): 1,506 s on 32 vCPUs (AMD EPYC).", "LAK bands of the doped cell in VASP (72 atoms): 2,139 s on 32 vCPUs (AMD EPYC).", "LAK bands of the undoped cell in VASP (72 atoms): 885 s on 32 vCPUs (AMD EPYC).", "LAK bands of the undoped cell with carriers in a uniform background in VASP (72 atoms): 1,011 s on 32 vCPUs (Intel Xeon).", "r²SCAN+rVV10 stress of the doped cell in VASP (72 atoms): 3,730 s on 32 vCPUs (Intel Xeon).", "r²SCAN+rVV10 stress of the undoped cell in VASP (72 atoms): 529 s on 32 vCPUs (Intel Xeon)."]}